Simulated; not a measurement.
{"formula": "Cs3In2I5Br2", "space_group": "I4/mmm", "property": "electric field gradients and quadrupole couplings", "method": {"name": "r²SCAN+rVV10", "program": "dft", "known_error": "In our tests on 74 crystals, 83 quadrupole couplings of various elements lay typically 10% from the measured ones, and within 25% four times in five, though small ones can be far off."}, "notes": ["The gradients are for atoms at rest. Vzz is the tensor's principal value of largest size. A coupling is the size of eQVzz/h, for the isotope's tabulated quadrupole moment Q (Stone, IAEA, INDC(NDS)-0833, 2021). A site's number counts its element's sites in the structure's order.", "Spin–orbit coupling is left out, which can move the gradients at and beside In and I. In our tests it moved some heavy elements' by next to nothing, and Bi's in Bi₂Se₃ by over half."], "caution": "The crystal's structure or ground state is in some doubt; see the notes after the results.", "values": {"sites": {"Cs1": {"Vzz_1e21_V_per_m2": 1.48, "asymmetry": 0.0, "isotope": "133Cs", "quadrupole_coupling_size_MHz": 0.123, "highest_NQR_line_MHz": 0.026}, "Cs2": {"Vzz_1e21_V_per_m2": -3.6, "asymmetry": 0.0, "isotope": "133Cs", "quadrupole_coupling_size_MHz": 0.299, "highest_NQR_line_MHz": 0.064}, "In": {"Vzz_1e21_V_per_m2": 1.31, "asymmetry": 0.0, "isotope": "115In", "quadrupole_coupling_size_MHz": 24.4, "highest_NQR_line_MHz": 4.06}, "I1": {"Vzz_1e21_V_per_m2": 31.7, "asymmetry": 0.0, "isotope": "127I", "quadrupole_coupling_size_MHz": 527, "highest_NQR_line_MHz": 158}, "I2": {"Vzz_1e21_V_per_m2": 47.7, "asymmetry": 0.03, "isotope": "127I", "quadrupole_coupling_size_MHz": 793, "highest_NQR_line_MHz": 238}, "Br": {"Vzz_1e21_V_per_m2": 15.5, "asymmetry": 0.0, "Vzz_axis": "along c (towards a neighbouring In)", "isotope": "79Br", "quadrupole_coupling_size_MHz": 116, "highest_NQR_line_MHz": 57.8}}}, "structure": {"cell": {"a": 5.972, "c": 30.252}, "sites": [["Cs", "2a", 0, 0, 0], ["Cs", "4e", 0, 0, 0.1852], ["In", "4e", 0, 0, 0.3951], ["I", "2b", 0, 0, 0.5], ["I", "8g", 0, 0.5, 0.1], ["Br", "4e", 0, 0, 0.3016]], "relaxed_in": "r²SCAN+rVV10", "starting_structure": "a calculated one from the Alexandria database"}, "ground_state": {"method": "r²SCAN+rVV10", "program": "dft", "energy_above_hull_meV_per_atom": 53, "magnetic_order": "none"}, "notes_on_the_results": {"notes": ["By Löwdin's projections, Br's p orbital along the axis of Vzz holds 1.69 electrons, and the two across it 1.89 each on average. These counts move charge from anions to cations, so they compare only between sites with like neighbours, and to about 0.03 electron. In our tests an imbalance of under 0.2 electron followed the gradient poorly.", "At Cs1, Cs2, In, I1 and I2, a coarser mesh of k-points may change the gradient by up to a quarter, or by 0.04 × 10²¹ V/m² where it is small.", "The remaining notes are on the crystal's structure and ground state.", "In our runs, under 1% of the halogen-rich crystals that began from a measured structure were metals without moments. So the real crystal may distort, split its valences or take moments, and have a gap, though HSE06 seldom opened one in such a metal's own structure."]}, "run_times": {"this_property": ["r²SCAN+rVV10 single point with electric field gradients, 2 runs (12 atoms): 24 s (243 k-points) and 35 s (512 k-points) on 16 vCPUs (Intel Xeon).", "r²SCAN+rVV10 single point (12 atoms, 243 k-points): 34 s on 16 vCPUs (Intel Xeon).", "Together these used 25 vCPU-minutes."]}}